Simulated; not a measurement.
{"formula": "SrFeRhGe2", "space_group": "I-4m2", "property": "electric field gradients and quadrupole couplings", "method": {"name": "r²SCAN", "program": "dft", "known_error": "In our tests on 74 crystals, none a known magnet or with a U, 83 quadrupole couplings lay typically 10% from the measured ones, but small ones can be far off, and in four salts with nearly degenerate d orbitals Fe's Mössbauer splittings were mostly 1.6 to 3 times too large."}, "notes": ["The gradients are for atoms at rest. Vzz is the tensor's principal value of largest size. A coupling is the size of eQVzz/h, for the isotope's tabulated quadrupole moment Q (Stone, IAEA, INDC(NDS)-0833, 2021).", "The remaining notes are on the crystal's structure and ground state.", "r²SCAN puts the magnetic metals Cr, Fe and Co too low in energy beside many of their compounds, so one that has been made can seem unstable, most of all where that element is among its competing phases.", "r²SCAN can give a metal moments that are too large, or that the real one lacks, and can choose the wrong order."], "caution": "Some of these results are doubtful; see the notes after them.", "structure": {"cell": {"a": 4.149, "c": 10.931}, "sites": [["Sr", "2a", 0, 0, 0], ["Fe", "2c", 0, 0.5, 0.25], ["Rh", "2d", 0, 0.5, 0.75], ["Ge", "4e", 0, 0, 0.3692]], "relaxed_in": "r²SCAN", "starting_structure": "a calculated one from the Alexandria database"}, "values": {"sites": {"Sr": {"Vzz_1e21_V_per_m2": -3.73, "asymmetry": 0.26, "isotope": "87Sr", "quadrupole_coupling_size_MHz": 27.5, "highest_NQR_line_MHz": 4.56}, "Fe": {"Vzz_1e21_V_per_m2": 0.84, "asymmetry": 0.53}, "Rh": {"Vzz_1e21_V_per_m2": 1.12, "asymmetry": 0.58}, "Ge": {"Vzz_1e21_V_per_m2": 9.21, "asymmetry": 0.61, "Vzz_axis": "along c", "isotope": "73Ge", "quadrupole_coupling_size_MHz": 43.6, "highest_NQR_line_MHz": 7.05}}}, "ground_state": {"method": "r²SCAN", "program": "dft", "energy_above_hull_meV_per_atom": 75, "magnetic_order": "antiferromagnetic"}, "notes_on_the_results": {"notes": ["By Löwdin's projections, Ge's p orbital along the axis of Vzz holds 0.90 electrons, and the two across it 1.06 each on average. These counts move charge from anions to cations, so they compare only between sites with like neighbours, and to about 0.03 electron. In our tests an imbalance of under 0.2 electron followed the gradient poorly.", "At Sr, Fe and Rh, a coarser mesh of k-points may change the gradient by up to a quarter, or by 0.04 × 10²¹ V/m² where it is small.", "The gradients are those of the magnetic state, whose order, uneven filling of the orbitals or slight distortion can give a site a gradient or an asymmetry that the structure's symmetry forbids. Where it makes a site's atoms differ, the largest is given. Vzz runs from +7.05 to +9.21 at Ge. An NQR line leaves out the hyperfine field of that order, which would split it.", "The remaining notes are on the crystal's structure and ground state.", "In its magnetic order, a distortion strains the crystal by up to 0.8% and shifts atoms by up to 0.02 Å, which is averaged out in the structure that is given."]}, "run_times": {"this_property": ["r²SCAN single point with electric field gradients, 2 runs (10 atoms, spin-polarised): 97 s (972 k-points) and 3.7 min (2,160 k-points) on 16 vCPUs (AMD EPYC).", "r²SCAN single point (10 atoms, 480 k-points, spin-polarised): 78 s on 16 vCPUs (AMD EPYC).", "Together these used 1.8 vCPU-hours."]}}